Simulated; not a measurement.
{"formula": "CeYS3", "space_group": "Pnma", "property": "relaxed structure and formation energy", "method": {"name": "r²SCAN", "program": "dft", "known_error": "On compounds other than oxides and halides in our tests, it missed measured formation enthalpies by 0.06 eV per atom and volumes by 1.6% on average. Its competing phases and elements may have used any of our builds. Put on one zero, their energies agreed within 0.13 meV per atom in nine of ten, but about one magnetic run in fifty ended in another state."}, "notes": ["A learned potential took the relaxation's first steps, and DFT finished it. No distortion of lower symmetry was looked for, except any that an order of spins or orbitals brings, so the crystal may be unstable against one.", "The hull is built from a list of measured and predicted phases of these elements, in the same method. Most of those were relaxed by a learned potential and then loosely by DFT, which in a few left the potential's cell as it was.", "In our tests the cohesive energies of 22 transition metals missed by 0.4 eV per atom on average, and a compound carries its elements' errors in proportion.", "A label such as S1 counts that element's sites, in the structure's order.", "The formation energy is relative to fcc Ce, hcp Y (ferromagnetic in r²SCAN, unlike the real metal; the moments lower that metal by about 40 meV per Y atom) and orthorhombic S₈.", "r²SCAN leaves the 4f electron of trivalent Ce at the Fermi level, which can make an insulator a metal. A partly filled 4f shell has several states in r²SCAN, and a calculation can end in one that is up to 0.1 eV per atom above the lowest.", "Beside the open 4f shell of trivalent Ce, Eu or Yb, the gap in r²SCAN usually opens at the 4f levels, and was 4 to 8 times too narrow in our tests on five oxides.", "r²SCAN can choose the wrong magnetic order, or give one to a crystal that really has none.", "The moment on Ce is the spin alone, without the orbital moment, which opposes the spin and is usually larger."], "caution": "Some of these results are doubtful; see the notes after them.", "structure": {"cell": {"a": 7.431, "b": 4.015, "c": 15.41}, "sites": [["Ce", "4c", 0.1431, 0.25, 0.2008], ["Y", "4c", 0.2693, 0.25, 0.9563], ["S", "4c", 0.0123, 0.25, 0.3954], ["S", "4c", 0.1501, 0.25, 0.7839], ["S", "4c", 0.3731, 0.25, 0.5619]], "relaxed_in": "r²SCAN", "before_relaxation": {"source": "a calculated one from the Alexandria database", "space_group": "Pnma", "cell": {"a": 7.404, "b": 3.983, "c": 15.291}, "sites": [["Ce", "4c", 0.1393, 0.25, 0.2034], ["Y", "4c", 0.2669, 0.25, 0.9565], ["S", "4c", 0.0111, 0.25, 0.3941], ["S", "4c", 0.1491, 0.25, 0.782], ["S", "4c", 0.3747, 0.25, 0.5644]]}}, "values": {"formation_energy_eV_per_atom": -2.419, "energy_above_hull_meV_per_atom": 5, "cohesive_energy_eV_per_atom": 5.81, "band_gap_eV": 0.17, "gap_is_direct": true, "least_direct_gap_eV": 0.17, "density_g_per_cm3": 4.7, "volume_Å3_per_atom": 22.99, "magnetic_order": "ferromagnetic", "kind_of_order_is_decided_in_this_method": false, "net_moment_μB_per_formula_unit": 1.0, "dimensions_of_bonding": 3, "is_polar": false, "nearest_neighbours_Å": {"Y–S": 2.75, "Ce–S": 2.83}, "neighbours": {"Ce": "8 S at 2.83 to 3.15 Å", "Y": "7 S at 2.75 to 2.96 Å", "S1": "3 Y (2 at 2.75 and 1 at 2.91 Å) and 2 Ce at 3.12 and 3.15 Å", "S2": "1 Y at 2.80 Å and 4 Ce (2 at 2.83 and 2 at 2.97 Å)", "S3": "3 Y (2 at 2.79 and 1 at 2.96 Å) and 2 Ce at 2.94 Å"}, "shortest_distances_of_other_pairs_Å": {"Ce–Y": 3.88}, "lowest_mixture_of_other_formulas": [{"formula": "CeY3S6", "space_group": "P2_1/m", "share_of_atoms": 0.667, "formation_energy_eV_per_atom": -2.425, "structure_is_from": "the Materials Project"}, {"formula": "Ce2S3", "space_group": "Pnma", "share_of_atoms": 0.333, "formation_energy_eV_per_atom": -2.422, "structure_is_from": "the Materials Project"}], "energy_above_that_mixture_meV_per_atom": 5}, "notes_on_the_results": {"notes": ["Through its 8 S, Ce shares faces with 4 Ce and 1 Y, edges with 4 Y, and corners with 4 Ce and 5 Y. Through its 7 S, Y shares a face with 1 Ce, edges with 4 Ce and 6 Y, and corners with 5 Ce.", "Another structure of this formula, one built by analogy in space group Cmcm, is level with the crystal, and its volume is about 5% larger.", "The relaxed crystal is itself among the listed phases, one built by analogy with a form of CeDyS₃.", "The magnetic order is undecided, since the lowest states are too close to rank with confidence.", "A distortion to a lower symmetry shifts atoms by up to 0.02 Å, which is averaged out in the structure that is given. Before that averaging, Ce has 8 S at 2.82 to 3.15 Å.", "The band gap is direct, at Γ. Both edges of the gap belong to the majority spin."]}, "run_times": {"relaxation_and_ground_state": ["The learned potential PET-MAD, first guess at the structure, which DFT may not use (20 atoms): 10 s on 4 vCPUs (Intel Xeon).", "r²SCAN single point (20 atoms, 24 k-points, spin-polarised): 79 s on 4 vCPUs (Intel Xeon).", "r²SCAN single point, 20 runs (spin-polarised): from 29 s (20 atoms, 80 k-points, light settings) to 31 min (80 atoms, 30 k-points, light settings) on 16 vCPUs, summing to 2.6 h.", "r²SCAN single point, 3 runs (80 atoms, 70 k-points, spin-polarised): 35 min to 3.8 h each on 32 vCPUs (Intel Xeon), summing to 5.8 h.", "r²SCAN relaxation, 3 runs (spin-polarised): from 6.9 min (20 atoms, 100 k-points, 8 steps) to 27 min (80 atoms, 12 k-points, 7 steps) on 16 vCPUs, summing to 46 min.", "r²SCAN relaxation, 4 runs (spin-polarised): from 10 min (20 atoms, 280 k-points, 2 steps) to 3.0 h (80 atoms, 12 k-points, 7 steps) on 32 vCPUs (Intel Xeon), summing to 5.8 h.", "r²SCAN single point (20 atoms, 80 k-points, light settings): 45 s on 4 vCPUs (Intel Xeon).", "r²SCAN single point, 2 runs (spin-polarised, light settings): 65 s (40 atoms, 48 k-points) and 3.4 min (80 atoms, 30 k-points) on 16 vCPUs.", "r²SCAN single point (80 atoms, 70 k-points, spin-polarised): 7.2 min on 32 vCPUs (Intel Xeon).", "r²SCAN relaxation, with its SCF unconverged, 4 runs (spin-polarised): from 6.7 min (20 atoms, 280 k-points) to 34 min (80 atoms, 12 k-points) on 16 vCPUs (Intel Xeon), summing to 60 min.", "r²SCAN single point, with its SCF unconverged (80 atoms, 70 k-points, spin-polarised): 25 min on 32 vCPUs (Intel Xeon).", "r²SCAN relaxation (80 atoms, 12 k-points, spin-polarised, 8 steps): 14 min on 16 vCPUs (Intel Xeon).", "r²SCAN single point with band energies, 2 runs (20 atoms, 100 k-points, spin-polarised): 5.2 min (bands at 114 k-points) and 5.3 min (bands at 5 k-points) on 16 vCPUs.", "Together these used 468 vCPU-hours."]}}